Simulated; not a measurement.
{"formula": "CoPd3", "space_group": "P4/mmm", "property": "surface energy and work function", "of": {"face": "(1 0 2)", "termination": "Pd, with CoPd at 0.08 Å beneath it as cut"}, "method": {"name": "r²SCAN on a slab", "program": "dft", "known_error": "In our r²SCAN tests on four faces of Fe and Ni, work functions were 0.25 to 1.0 eV too low, and Fe's mean surface energy matched measurement; other magnets' are untested."}, "notes": ["The slab was started in the crystal's magnetic order, and no other was tried at the face.", "The surface stress is rough: in our test on one face of a metal, it went from 0.8 to 1.9 N/m with the mesh and the thickness.", "The moments are sizes, for each element's outermost atoms, however deep those lie. Each is within a sphere whose radius is about 0.4 of its atom's shortest bond, so a change in that bond at the face changes the value by that alone.", "The cut breaks 27.5 Pd–Pd (2.71 to 2.81 Å), 15.7 Co–Pd (2.61 Å) and 3.9 Co–Co (2.71 Å) bonds per nm², for the two new faces together.", "The slab is bare and stoichiometric. A learned potential (PET-OMat) chose its cut and starting positions, from which r²SCAN relaxed it. A reconstruction may have been missed, and no other thickness was tried.", "The remaining notes are on the crystal's structure and ground state.", "r²SCAN puts the magnetic metals Cr, Fe and Co too low in energy beside many of their compounds, so one that has been made can seem unstable, most of all where that element is among its competing phases.", "r²SCAN can give a metal moments that are too large, or that the real one lacks, and can choose the wrong order."], "caution": "The crystal's structure or ground state is in some doubt; see the notes after the results.", "values": {"surface_energy_J_per_m2": 1.55, "work_function_eV": 4.94, "tensile_surface_stress_averaged_over_directions_N_per_m": 1.8, "outer_atoms_move_out_from_slab_middle_A": {"Pd": -0.01}, "moment_within_spheres_of_topmost_atoms_μB": {"Pd": 0.29, "Co": 2.3}, "their_moment_within_spheres_in_the_crystal_μB": {"Pd": 0.35, "Co": 2.28}}, "structure": {"cell": {"a": 2.708, "c": 7.674}, "sites": [["Co", "1a", 0, 0, 0], ["Pd", "1b", 0, 0, 0.5], ["Pd", "2h", 0.5, 0.5, 0.2317]], "relaxed_in": "r²SCAN", "starting_structure": "a calculated one from the Alexandria database", "slab": {"atoms": 20, "thickness_A": 11.1, "surface_cell": {"a": 2.71, "b": 9.39, "gamma": 90.0}}}, "ground_state": {"method": "r²SCAN", "program": "dft", "energy_above_hull_meV_per_atom": 4, "magnetic_order": "ferromagnetic", "kind_of_order_is_decided_in_this_method": false}, "notes_on_the_results": {"notes": ["The remaining notes are on the crystal's structure and ground state.", "The magnetic order is undecided, since the lowest states are too close to rank with confidence."]}, "run_times": {"this_property": ["The learned potential PET-OMat, first guess at the structure, which DFT may not use (4 atoms): 7 s on 4 vCPUs (AMD EPYC).", "The learned potential PET-OMat, screening and relaxations of candidate slabs, 3 runs (at most 96 atoms): from 28 s (1 face) to 91 s (14 faces) on 16 vCPUs, summing to 2.6 min.", "r²SCAN relaxation in a fixed cell, 5 runs (spin-polarised, cell with vacuum): from 27 s (8 atoms, 196 k-points, 4 steps) to 3.9 min (32 atoms, 42 k-points, 7 steps) on 16 vCPUs (AMD EPYC), summing to 10 min.", "r²SCAN single point, 5 runs (spin-polarised): from 36 s (8 atoms, 1,920 k-points) to 3.8 min (32 atoms, 80 k-points, cell with vacuum) on 16 vCPUs (AMD EPYC), summing to 9.8 min.", "r²SCAN single point, 4 runs (spin-polarised): from 32 s (4 atoms, 3,600 k-points) to 88 s (8 atoms, 400 k-points, cell with vacuum) on 4 vCPUs (AMD EPYC), summing to 4.3 min.", "Together these used 6.3 vCPU-hours.", "These runs were for 5 cuts of its faces together."]}}